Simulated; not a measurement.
{"material": "amorphous Ba₀.₉La₀.₁O₁.₀₅ on GaN", "family": "amorphous insulators on GaN and silicon carbide", "design": {"channel": "GaN", "host": "Ba", "guest": "La", "share": 0.1, "nitrogen": 0}, "what": "one periodic stack of amorphous Ba₀.₉La₀.₁O₁.₀₅ and GaN(0001), with two interfaces", "formula": "Ba41Ga120La4H18N120O56", "method": "Quenched from the melt with the learned potential PET-MAD, and partly relaxed in r²SCAN with the channel's inner planes held. The barriers use this stack's line-up, HSE06 edges for the channel, and dielectric-dependent PBE0 edges for the vibrating glass. The channel is two mirrored halves, whose backs are capped with hydrogen and face each other across a gap.", "check_against_measurements": {"summary": "Barriers for holes were compared with 18 photoemission values from three groups, mostly of simple oxides on GaN. A change of insulator within one group's values was 0.63 eV off, against 1.03 eV for predicting no change, but among the metal oxides alone it was hardly better than predicting no change. Barriers for electrons failed the same check (1.6 eV off, no better than no change), and oxynitrides, the interface's own dipole and the other properties are unchecked.", "properties": {"barrier for holes": {"bar": "missed, with an error in a change of 0.63 eV, where 0.5 was allowed and predicting no change gives 1.03", "least_change_taken_as_resolved": "0.65 eV"}}, "failed": {"barrier for electrons": "an error in a change of 1.63 eV, against a bar of 0.50 and 1.60 for predicting no change"}}, "known_limit": "Against 12 measured cases on GaN and SiC, ten of this method's conduction edges were within about 0.8 eV, as often high as low. MgO's was about 3 eV too low, and that of an oxide of Al and Ti 1.5 eV too high. So a change in the barrier for electrons between insulators was no better than predicting none.", "caveats": ["By our own rule, a cell is partly crystallised if its cations' strongest Bragg peak is over half a perfect crystal's. Glassy ones have 0.15 to 0.4 of it, and some lie between.", "The hybrid's gaps of these glasses can miss those of real films by about 2 eV either way. Silica's is 9.9 eV against a measured 8.9 (Afanas'ev and Stesmans, 2000), and MgO's barriers on GaN are 2.3 eV for holes and 0.1 for electrons, against a measured 1.2 and 2.8 (Supardan and colleagues, 2019)."], "quench_ps": 13.8, "partly_crystallised": false, "strongest_bragg_peak_of_the_cations": 0.258, "barriers_ev": {"electrons": 1.09, "holes": -0.378}, "r2scan_gap_at_one_k_point_ev": 1.165, "largest_force_left_ev_angstrom": 0.054, "structure_from_learned_potential": {"lattice_angstrom": [[9.567, 5.524, 0.0], [-9.567, 5.524, 0.0], [0.0, 0.0, 54.178]], "sites_fractional": [["Ga", 0.0079, 0.5084, 0.5208], ["Ga", 0.1701, 0.8364, 0.5066], ["Ga", 0.0066, 0.0038, 0.5194], ["Ga", 0.163, 0.3326, 0.5211], ["Ga", 0.3363, 0.669, 0.5104], ["Ga", 0.3393, 0.1715, 0.5204], ["Ga", 0.5053, 0.5198, 0.5162], ["Ga", 0.6555, 0.8102, 0.5174], ["Ga", 0.4859, 0.9825, 0.5181], ["Ga", 0.674, 0.3383, 0.5201], ["Ga", 0.8395, 0.6696, 0.5194], ["Ga", 0.8174, 0.1511, 0.5213], ["N", 0.1691, 0.6673, 0.5038], ["N", 0.3358, 0.0059, 0.5046], ["N", 0.1722, 0.1723, 0.5072], ["N", 0.3281, 0.4973, 0.5055], ["N", 0.5046, 0.832, 0.504], ["N", 0.5048, 0.3444, 0.5085], ["N", 0.6784, 0.6649, 0.5033], ["N", 0.8278, 0.9891, 0.5085], ["N", 0.6558, 0.1595, 0.5078], ["N", 0.8409, 0.5033, 0.5072], ["N", 0.0025, 0.8361, 0.5053], ["N", 0.9915, 0.3279, 0.5091], ["Ga", 0.1648, 0.6631, 0.4675], ["Ga", 0.3378, 0.0053, 0.4685], ["Ga", 0.1679, 0.1677, 0.471], ["Ga", 0.332, 0.4963, 0.4691], ["Ga", 0.5029, 0.8356, 0.4683], ["Ga", 0.5016, 0.3348, 0.4711], ["Ga", 0.6684, 0.6666, 0.4686], ["Ga", 0.8328, 0.9993, 0.4712], ["Ga", 0.6665, 0.1668, 0.4711], ["Ga", 0.8341, 0.5005, 0.4709], ["Ga", 0.9953, 0.8335, 0.4689], ["Ga", 0.9983, 0.3319, 0.4718], ["N", 0.0, 0.5, 0.4581], ["N", 0.1667, 0.8333, 0.4581], ["N", 0.0, 0.0, 0.4581], ["N", 0.1667, 0.3333, 0.4581], ["N", 0.3333, 0.6667, 0.4581], ["N", 0.3333, 0.1667, 0.4581], ["N", 0.5, 0.5, 0.4581], ["N", 0.6667, 0.8333, 0.4581], ["N", 0.5, 0.0, 0.4581], ["N", 0.6667, 0.3333, 0.4581], ["N", 0.8333, 0.6667, 0.4581], ["N", 0.8333, 0.1667, 0.4581], ["Ga", 0.0, 0.5, 0.422], ["Ga", 0.1667, 0.8333, 0.422], ["Ga", 0.0, 0.0, 0.422], ["Ga", 0.1667, 0.3333, 0.422], ["Ga", 0.3333, 0.6667, 0.422], ["Ga", 0.3333, 0.1667, 0.422], ["Ga", 0.5, 0.5, 0.422], ["Ga", 0.6667, 0.8333, 0.422], ["Ga", 0.5, 0.0, 0.422], ["Ga", 0.6667, 0.3333, 0.422], ["Ga", 0.8333, 0.6667, 0.422], ["Ga", 0.8333, 0.1667, 0.422], ["N", 0.1667, 0.6667, 0.4102], ["N", 0.3333, 1.0, 0.4102], ["N", 0.1667, 0.1667, 0.4102], ["N", 0.3333, 0.5, 0.4102], ["N", 0.5, 0.8333, 0.4102], ["N", 0.5, 0.3333, 0.4102], ["N", 0.6667, 0.6667, 0.4102], ["N", 0.8333, 1.0, 0.4102], ["N", 0.6667, 0.1667, 0.4102], ["N", 0.8333, 0.5, 0.4102], ["N", 0.0, 0.8333, 0.4102], ["N", 1.0, 0.3333, 0.4102], ["Ga", 0.1667, 0.6667, 0.3741], ["Ga", 0.3333, 1.0, 0.3741], ["Ga", 0.1667, 0.1667, 0.3741], ["Ga", 0.3333, 0.5, 0.3741], ["Ga", 0.5, 0.8333, 0.3741], ["Ga", 0.5, 0.3333, 0.3741], ["Ga", 0.6667, 0.6667, 0.3741], ["Ga", 0.8333, 1.0, 0.3741], ["Ga", 0.6667, 0.1667, 0.3741], ["Ga", 0.8333, 0.5, 0.3741], ["Ga", 0.0, 0.8333, 0.3741], ["Ga", 1.0, 0.3333, 0.3741], ["N", 0.0, 0.5, 0.3622], ["N", 0.1667, 0.8333, 0.3622], ["N", 0.0, 0.0, 0.3622], ["N", 0.1667, 0.3333, 0.3622], ["N", 0.3333, 0.6667, 0.3622], ["N", 0.3333, 0.1667, 0.3622], ["N", 0.5, 0.5, 0.3622], ["N", 0.6667, 0.8333, 0.3622], ["N", 0.5, 0.0, 0.3622], ["N", 0.6667, 0.3333, 0.3622], ["N", 0.8333, 0.6667, 0.3622], ["N", 0.8333, 0.1667, 0.3622], ["Ga", 0.0, 0.5, 0.3261], ["Ga", 0.1667, 0.8333, 0.3261], ["Ga", 0.0, 0.0, 0.3261], ["Ga", 0.1667, 0.3333, 0.3261], ["Ga", 0.3333, 0.6667, 0.3261], ["Ga", 0.3333, 0.1667, 0.3261], ["Ga", 0.5, 0.5, 0.3261], ["Ga", 0.6667, 0.8333, 0.3261], ["Ga", 0.5, 0.0, 0.3261], ["Ga", 0.6667, 0.3333, 0.3261], ["Ga", 0.8333, 0.6667, 0.3261], ["Ga", 0.8333, 0.1667, 0.3261], ["N", 0.1667, 0.6667, 0.3143], ["N", 0.3333, 1.0, 0.3143], ["N", 0.1667, 0.1667, 0.3143], ["N", 0.3333, 0.5, 0.3143], ["N", 0.5, 0.8333, 0.3143], ["N", 0.5, 0.3333, 0.3143], ["N", 0.6667, 0.6667, 0.3143], ["N", 0.8333, 1.0, 0.3143], ["N", 0.6667, 0.1667, 0.3143], ["N", 0.8333, 0.5, 0.3143], ["N", 0.0, 0.8333, 0.3143], ["N", 1.0, 0.3333, 0.3143], ["H", 0.3333, 1.0, 0.2955], ["H", 0.1667, 0.1667, 0.2955], ["H", 0.3333, 0.5, 0.2955], ["H", 0.5, 0.8333, 0.2955], ["H", 0.6667, 0.6667, 0.2955], ["H", 0.6667, 0.1667, 0.2955], ["H", 0.8333, 0.5, 0.2955], ["H", 0.0, 0.8333, 0.2955], ["H", 1.0, 0.3333, 0.2955], ["Ga", 0.9751, 0.4897, 0.0007], ["Ga", 0.1396, 0.813, 0.0015], ["Ga", 0.0013, 0.0096, 0.007], ["Ga", 0.1706, 0.34, 0.9965], ["Ga", 0.3279, 0.6693, 0.9974], ["Ga", 0.3339, 0.1598, 0.9964], ["Ga", 0.5113, 0.4963, 0.998], ["Ga", 0.6673, 0.8276, 0.9964], ["Ga", 0.4958, 0.9959, 0.0062], ["Ga", 0.6844, 0.3468, 0.0021], ["Ga", 0.8524, 0.6786, 0.0024], ["Ga", 0.8253, 0.1615, 0.9965], ["N", 0.1552, 0.6544, 0.0114], ["N", 0.3207, 0.9856, 0.0107], ["N", 0.1739, 0.1741, 0.0103], ["N", 0.3412, 0.505, 0.0094], ["N", 0.5015, 0.8306, 0.011], ["N", 0.5017, 0.3245, 0.0109], ["N", 0.6748, 0.6679, 0.0108], ["N", 0.8282, 0.9991, 0.0109], ["N", 0.6638, 0.1656, 0.0117], ["N", 0.8338, 0.5119, 0.0163], ["N", 0.0021, 0.8476, 0.0159], ["N", 0.9948, 0.3292, 0.0098], ["Ga", 0.1657, 0.6642, 0.0477], ["Ga", 0.33, 0.9988, 0.048], ["Ga", 0.1704, 0.1705, 0.0478], ["Ga", 0.3349, 0.5009, 0.0463], ["Ga", 0.5002, 0.8302, 0.0479], ["Ga", 0.5002, 0.3327, 0.0472], ["Ga", 0.6674, 0.6665, 0.0471], ["Ga", 0.8299, 0.9994, 0.0479], ["Ga", 0.6683, 0.1681, 0.0484], ["Ga", 0.834, 0.5015, 0.0506], ["Ga", 0.9998, 0.8335, 0.0507], ["Ga", 0.9999, 0.3326, 0.0467], ["N", 0.0, 0.5, 0.0598], ["N", 0.1667, 0.8333, 0.0598], ["N", 0.0, 0.0, 0.0598], ["N", 0.1667, 0.3333, 0.0598], ["N", 0.3333, 0.6667, 0.0598], ["N", 0.3333, 0.1667, 0.0598], ["N", 0.5, 0.5, 0.0598], ["N", 0.6667, 0.8333, 0.0598], ["N", 0.5, 0.0, 0.0598], ["N", 0.6667, 0.3333, 0.0598], ["N", 0.8333, 0.6667, 0.0598], ["N", 0.8333, 0.1667, 0.0598], ["Ga", 0.0, 0.5, 0.0959], ["Ga", 0.1667, 0.8333, 0.0959], ["Ga", 0.0, 0.0, 0.0959], ["Ga", 0.1667, 0.3333, 0.0959], ["Ga", 0.3333, 0.6667, 0.0959], ["Ga", 0.3333, 0.1667, 0.0959], ["Ga", 0.5, 0.5, 0.0959], ["Ga", 0.6667, 0.8333, 0.0959], ["Ga", 0.5, 0.0, 0.0959], ["Ga", 0.6667, 0.3333, 0.0959], ["Ga", 0.8333, 0.6667, 0.0959], ["Ga", 0.8333, 0.1667, 0.0959], ["N", 0.1667, 0.6667, 0.1077], ["N", 0.3333, 1.0, 0.1077], ["N", 0.1667, 0.1667, 0.1077], ["N", 0.3333, 0.5, 0.1077], ["N", 0.5, 0.8333, 0.1077], ["N", 0.5, 0.3333, 0.1077], ["N", 0.6667, 0.6667, 0.1077], ["N", 0.8333, 1.0, 0.1077], ["N", 0.6667, 0.1667, 0.1077], ["N", 0.8333, 0.5, 0.1077], ["N", 0.0, 0.8333, 0.1077], ["N", 1.0, 0.3333, 0.1077], ["Ga", 0.1667, 0.6667, 0.1438], ["Ga", 0.3333, 1.0, 0.1438], ["Ga", 0.1667, 0.1667, 0.1438], ["Ga", 0.3333, 0.5, 0.1438], ["Ga", 0.5, 0.8333, 0.1438], ["Ga", 0.5, 0.3333, 0.1438], ["Ga", 0.6667, 0.6667, 0.1438], ["Ga", 0.8333, 1.0, 0.1438], ["Ga", 0.6667, 0.1667, 0.1438], ["Ga", 0.8333, 0.5, 0.1438], ["Ga", 0.0, 0.8333, 0.1438], ["Ga", 1.0, 0.3333, 0.1438], ["N", 0.0, 0.5, 0.1556], ["N", 0.1667, 0.8333, 0.1556], ["N", 0.0, 0.0, 0.1556], ["N", 0.1667, 0.3333, 0.1556], ["N", 0.3333, 0.6667, 0.1556], ["N", 0.3333, 0.1667, 0.1556], ["N", 0.5, 0.5, 0.1556], ["N", 0.6667, 0.8333, 0.1556], ["N", 0.5, 0.0, 0.1556], ["N", 0.6667, 0.3333, 0.1556], ["N", 0.8333, 0.6667, 0.1556], ["N", 0.8333, 0.1667, 0.1556], ["Ga", 0.0, 0.5, 0.1917], ["Ga", 0.1667, 0.8333, 0.1917], ["Ga", 0.0, 0.0, 0.1917], ["Ga", 0.1667, 0.3333, 0.1917], ["Ga", 0.3333, 0.6667, 0.1917], ["Ga", 0.3333, 0.1667, 0.1917], ["Ga", 0.5, 0.5, 0.1917], ["Ga", 0.6667, 0.8333, 0.1917], ["Ga", 0.5, 0.0, 0.1917], ["Ga", 0.6667, 0.3333, 0.1917], ["Ga", 0.8333, 0.6667, 0.1917], ["Ga", 0.8333, 0.1667, 0.1917], ["N", 0.1667, 0.6667, 0.2036], ["N", 0.3333, 1.0, 0.2036], ["N", 0.1667, 0.1667, 0.2036], ["N", 0.3333, 0.5, 0.2036], ["N", 0.5, 0.8333, 0.2036], ["N", 0.5, 0.3333, 0.2036], ["N", 0.6667, 0.6667, 0.2036], ["N", 0.8333, 1.0, 0.2036], ["N", 0.6667, 0.1667, 0.2036], ["N", 0.8333, 0.5, 0.2036], ["N", 0.0, 0.8333, 0.2036], ["N", 1.0, 0.3333, 0.2036], ["H", 0.3333, 1.0, 0.2224], ["H", 0.1667, 0.1667, 0.2224], ["H", 0.3333, 0.5, 0.2224], ["H", 0.5, 0.8333, 0.2224], ["H", 0.6667, 0.6667, 0.2224], ["H", 0.6667, 0.1667, 0.2224], ["H", 0.8333, 0.5, 0.2224], ["H", 0.0, 0.8333, 0.2224], ["H", 1.0, 0.3333, 0.2224], ["Ba", 0.9713, 0.3604, 0.9437], ["Ba", 0.2353, 0.3577, 0.6983], ["O", 0.0181, 0.8766, 0.8369], ["Ba", 0.0671, 0.3332, 0.8767], ["O", 0.7389, 0.6807, 0.6092], ["Ba", 0.4216, 0.8649, 0.753], ["Ba", 0.7756, 0.7942, 0.8144], ["O", 0.9722, 0.9202, 0.7832], ["O", 0.6881, 0.596, 0.8496], ["O", 0.1309, 0.8358, 0.9037], ["O", 0.0811, 0.1069, 0.8797], ["La", 0.5818, 0.7126, 0.6321], ["O", 0.3713, 0.1539, 0.5532], ["Ba", 0.8243, 0.1617, 0.6379], ["Ba", 0.2908, 0.1508, 0.9029], ["O", 0.4179, 0.9012, 0.5491], ["Ba", 0.1669, 0.8888, 0.7975], ["O", 0.0179, 0.2268, 0.6694], ["Ba", 0.9229, 0.5736, 0.8315], ["O", 0.0707, 0.572, 0.5522], ["Ba", 0.9327, 0.8387, 0.8812], ["O", 0.0003, 0.7464, 0.6625], ["O", 0.1864, 0.8204, 0.7533], ["Ba", 0.1574, 0.8394, 0.7046], ["O", 0.7939, 0.1352, 0.9636], ["Ba", 0.3485, 0.9351, 0.6334], ["O", 0.393, 0.457, 0.6027], ["O", 0.5729, 0.3942, 0.9088], ["O", 0.2184, 0.5855, 0.6981], ["O", 0.0115, 0.9547, 0.7172], ["Ba", 0.0524, 0.0071, 0.6484], ["Ba", 0.8727, 0.7392, 0.749], ["O", 0.4521, 0.9573, 0.7102], ["O", 0.1559, 0.6272, 0.8468], ["O", 0.0416, 0.2642, 0.7337], ["O", 0.3103, 0.5273, 0.8954], ["O", 0.3384, 0.1213, 0.9639], ["O", 0.3886, 0.2809, 0.8606], ["Ba", 0.649, 0.2412, 0.8808], ["Ba", 0.8266, 0.9176, 0.5773], ["O", 0.1732, 0.3514, 0.9632], ["Ba", 0.1547, 0.1335, 0.7542], ["O", 0.6944, 0.3944, 0.671], ["Ba", 0.2827, 0.7512, 0.883], ["Ba", 0.763, 0.6579, 0.9429], ["La", 0.1722, 0.1344, 0.8377], ["O", 0.3091, 0.1523, 0.8032], ["Ba", 0.6253, 0.5158, 0.5737], ["Ba", 0.4933, 0.5296, 0.7541], ["O", 0.6691, 0.8037, 0.9634], ["Ba", 0.2364, 0.5303, 0.8125], ["Ba", 0.9607, 0.4782, 0.6805], ["O", 0.5531, 0.1433, 0.6108], ["Ba", 0.6814, 0.9701, 0.9279], ["O", 0.7171, 0.8965, 0.6592], ["Ba", 0.3358, 0.6251, 0.5738], ["Ba", 0.2193, 0.4586, 0.6362], ["Ba", 0.8693, 0.2357, 0.806], ["Ba", 0.0831, 0.518, 0.7467], ["Ba", 0.5548, 0.3621, 0.8188], ["O", 0.1483, 0.9003, 0.6068], ["Ba", 0.95, 0.65, 0.6207], ["O", 0.4791, 0.5465, 0.6617], ["O", 0.5427, 0.6636, 0.5428], ["O", 0.6395, 0.725, 0.7237], ["O", 0.8469, 0.7033, 0.5522], ["O", 0.3183, 0.7068, 0.9649], ["O", 0.1813, 0.3633, 0.5543], ["O", 0.6788, 0.7336, 0.9058], ["Ba", 0.5138, 0.337, 0.6383], ["O", 0.8159, 0.4012, 0.9747], ["O", 0.0787, 0.2757, 0.8292], ["Ba", 0.2147, 0.2012, 0.5839], ["O", 0.677, 0.584, 0.7887], ["O", 0.6982, 0.3435, 0.5539], ["O", 0.3204, 0.1304, 0.6612], ["O", 0.7698, 0.1076, 0.5545], ["Ba", 0.3898, 0.5507, 0.9425], ["Ba", 0.5817, 0.2618, 0.946], ["O", 0.3331, 0.6193, 0.7683], ["O", 0.9915, 0.4354, 0.6214], ["La", 0.531, 0.53, 0.8817], ["O", 0.9736, 0.1143, 0.6084], ["O", 0.0053, 0.4769, 0.7949], ["O", 0.3871, 0.7281, 0.6194], ["O", 0.9218, 0.5932, 0.717], ["O", 0.5497, 0.478, 0.9658], ["O", 0.9952, 0.7259, 0.9755], ["Ba", 0.4938, 0.2041, 0.7006], ["O", 0.38, 0.2971, 0.7288], ["Ba", 0.2521, 0.8759, 0.9443], ["Ba", 0.4844, 0.7591, 0.6925], ["Ba", 0.9497, 0.343, 0.5762], ["O", 0.0392, 0.0118, 0.5523], ["La", 0.556, 0.1192, 0.5701], ["Ba", 0.1323, 0.8418, 0.5633], ["Ba", 0.755, 0.6417, 0.6867], ["Ba", 0.8668, 0.0526, 0.7069], ["O", 0.7464, 0.3072, 0.8356], ["O", 0.847, 0.2525, 0.9041], ["O", 0.4782, 0.0321, 0.9144]]}, "structure_after_r2scan": {"lattice_angstrom": [[9.567, 5.524, 0.0], [-9.567, 5.524, 0.0], [0.0, 0.0, 54.178]], "sites_fractional": [["Ga", 0.0063, 0.5067, 0.5211], ["Ga", 0.1708, 0.8359, 0.5084], ["Ga", 0.0058, 0.0032, 0.5197], ["Ga", 0.1617, 0.332, 0.521], ["Ga", 0.3396, 0.671, 0.5129], ["Ga", 0.3377, 0.1712, 0.5206], ["Ga", 0.503, 0.519, 0.5161], ["Ga", 0.6551, 0.8117, 0.5174], ["Ga", 0.4868, 0.9834, 0.5178], ["Ga", 0.6728, 0.3378, 0.5202], ["Ga", 0.8379, 0.6691, 0.5193], ["Ga", 0.8162, 0.1513, 0.5213], ["N", 0.1708, 0.6673, 0.5045], ["N", 0.3352, 0.0061, 0.5047], ["N", 0.1711, 0.1715, 0.5071], ["N", 0.3267, 0.4977, 0.5055], ["N", 0.5049, 0.8328, 0.5038], ["N", 0.5038, 0.344, 0.5084], ["N", 0.6766, 0.665, 0.5034], ["N", 0.828, 0.9897, 0.5084], ["N", 0.6555, 0.1602, 0.5074], ["N", 0.8398, 0.5027, 0.5071], ["N", 0.0027, 0.8356, 0.5054], ["N", 0.9903, 0.3274, 0.5089], ["Ga", 0.1655, 0.6634, 0.4684], ["Ga", 0.3368, 0.0046, 0.4689], ["Ga", 0.1679, 0.1679, 0.4712], ["Ga", 0.3315, 0.4973, 0.4695], ["Ga", 0.5021, 0.8348, 0.4685], ["Ga", 0.5013, 0.3349, 0.4714], ["Ga", 0.6684, 0.6667, 0.4688], ["Ga", 0.8327, 0.9991, 0.4714], ["Ga", 0.6662, 0.1667, 0.4712], ["Ga", 0.8341, 0.5004, 0.4712], ["Ga", 0.9963, 0.8336, 0.4694], ["Ga", 0.998, 0.3319, 0.472], ["N", 0.0, 0.5, 0.4581], ["N", 0.1667, 0.8333, 0.4581], ["N", 0.0, 0.0, 0.4581], ["N", 0.1667, 0.3333, 0.4581], ["N", 0.3333, 0.6667, 0.4581], ["N", 0.3333, 0.1667, 0.4581], ["N", 0.5, 0.5, 0.4581], ["N", 0.6667, 0.8333, 0.4581], ["N", 0.5, 0.0, 0.4581], ["N", 0.6667, 0.3333, 0.4581], ["N", 0.8333, 0.6667, 0.4581], ["N", 0.8333, 0.1667, 0.4581], ["Ga", 0.0, 0.5, 0.422], ["Ga", 0.1667, 0.8333, 0.422], ["Ga", 0.0, 0.0, 0.422], ["Ga", 0.1667, 0.3333, 0.422], ["Ga", 0.3333, 0.6667, 0.422], ["Ga", 0.3333, 0.1667, 0.422], ["Ga", 0.5, 0.5, 0.422], ["Ga", 0.6667, 0.8333, 0.422], ["Ga", 0.5, 0.0, 0.422], ["Ga", 0.6667, 0.3333, 0.422], ["Ga", 0.8333, 0.6667, 0.422], ["Ga", 0.8333, 0.1667, 0.422], ["N", 0.1667, 0.6667, 0.4102], ["N", 0.3333, 1.0, 0.4102], ["N", 0.1667, 0.1667, 0.4102], ["N", 0.3333, 0.5, 0.4102], ["N", 0.5, 0.8333, 0.4102], ["N", 0.5, 0.3333, 0.4102], ["N", 0.6667, 0.6667, 0.4102], ["N", 0.8333, 1.0, 0.4102], ["N", 0.6667, 0.1667, 0.4102], ["N", 0.8333, 0.5, 0.4102], ["N", 0.0, 0.8333, 0.4102], ["N", 1.0, 0.3333, 0.4102], ["Ga", 0.1667, 0.6667, 0.3741], ["Ga", 0.3333, 1.0, 0.3741], ["Ga", 0.1667, 0.1667, 0.3741], ["Ga", 0.3333, 0.5, 0.3741], ["Ga", 0.5, 0.8333, 0.3741], ["Ga", 0.5, 0.3333, 0.3741], ["Ga", 0.6667, 0.6667, 0.3741], ["Ga", 0.8333, 1.0, 0.3741], ["Ga", 0.6667, 0.1667, 0.3741], ["Ga", 0.8333, 0.5, 0.3741], ["Ga", 0.0, 0.8333, 0.3741], ["Ga", 1.0, 0.3333, 0.3741], ["N", 0.0, 0.5, 0.3622], ["N", 0.1667, 0.8333, 0.3622], ["N", 0.0, 0.0, 0.3622], ["N", 0.1667, 0.3333, 0.3622], ["N", 0.3333, 0.6667, 0.3622], ["N", 0.3333, 0.1667, 0.3622], ["N", 0.5, 0.5, 0.3622], ["N", 0.6667, 0.8333, 0.3622], ["N", 0.5, 0.0, 0.3622], ["N", 0.6667, 0.3333, 0.3622], ["N", 0.8333, 0.6667, 0.3622], ["N", 0.8333, 0.1667, 0.3622], ["Ga", 0.0, 0.5, 0.3261], ["Ga", 0.1667, 0.8333, 0.3261], ["Ga", 0.0, 0.0, 0.3261], ["Ga", 0.1667, 0.3333, 0.3261], ["Ga", 0.3333, 0.6667, 0.3261], ["Ga", 0.3333, 0.1667, 0.3261], ["Ga", 0.5, 0.5, 0.3261], ["Ga", 0.6667, 0.8333, 0.3261], ["Ga", 0.5, 0.0, 0.3261], ["Ga", 0.6667, 0.3333, 0.3261], ["Ga", 0.8333, 0.6667, 0.3261], ["Ga", 0.8333, 0.1667, 0.3261], ["N", 0.1667, 0.6667, 0.3143], ["N", 0.3333, 1.0, 0.3143], ["N", 0.1667, 0.1667, 0.3143], ["N", 0.3333, 0.5, 0.3143], ["N", 0.5, 0.8333, 0.3143], ["N", 0.5, 0.3333, 0.3143], ["N", 0.6667, 0.6667, 0.3143], ["N", 0.8333, 1.0, 0.3143], ["N", 0.6667, 0.1667, 0.3143], ["N", 0.8333, 0.5, 0.3143], ["N", 0.0, 0.8333, 0.3143], ["N", 1.0, 0.3333, 0.3143], ["H", 0.3333, 1.0, 0.2955], ["H", 0.1667, 0.1667, 0.2955], ["H", 0.3333, 0.5, 0.2955], ["H", 0.5, 0.8333, 0.2955], ["H", 0.6667, 0.6667, 0.2955], ["H", 0.6667, 0.1667, 0.2955], ["H", 0.8333, 0.5, 0.2955], ["H", 0.0, 0.8333, 0.2955], ["H", 1.0, 0.3333, 0.2955], ["Ga", 0.9762, 0.4912, 0.9999], ["Ga", 0.1412, 0.8146, 0.0011], ["Ga", 0.0019, 0.0095, 0.0066], ["Ga", 0.1701, 0.3397, 0.9966], ["Ga", 0.3284, 0.6691, 0.9973], ["Ga", 0.3348, 0.1602, 0.9965], ["Ga", 0.5117, 0.4965, 0.9979], ["Ga", 0.6685, 0.8281, 0.9962], ["Ga", 0.4966, 0.9966, 0.0058], ["Ga", 0.685, 0.3478, 0.0015], ["Ga", 0.8525, 0.6787, 0.002], ["Ga", 0.8255, 0.1617, 0.9965], ["N", 0.156, 0.6555, 0.0113], ["N", 0.3218, 0.986, 0.011], ["N", 0.1743, 0.174, 0.0105], ["N", 0.3416, 0.505, 0.0095], ["N", 0.5024, 0.8312, 0.0109], ["N", 0.5026, 0.325, 0.0109], ["N", 0.6752, 0.6679, 0.0109], ["N", 0.8292, 0.9996, 0.0111], ["N", 0.6644, 0.1669, 0.0117], ["N", 0.8345, 0.512, 0.0161], ["N", 0.0026, 0.8476, 0.0157], ["N", 0.9949, 0.33, 0.0099], ["Ga", 0.1654, 0.664, 0.0474], ["Ga", 0.33, 0.9986, 0.0478], ["Ga", 0.1704, 0.1705, 0.0476], ["Ga", 0.335, 0.5009, 0.0461], ["Ga", 0.5003, 0.8304, 0.0476], ["Ga", 0.5004, 0.3327, 0.047], ["Ga", 0.6676, 0.6664, 0.0469], ["Ga", 0.83, 0.9995, 0.0477], ["Ga", 0.6683, 0.1683, 0.0481], ["Ga", 0.834, 0.5015, 0.0502], ["Ga", 0.9997, 0.8335, 0.0504], ["Ga", 0.9998, 0.3329, 0.0465], ["N", 0.0, 0.5, 0.0598], ["N", 0.1667, 0.8333, 0.0598], ["N", 0.0, 0.0, 0.0598], ["N", 0.1667, 0.3333, 0.0598], ["N", 0.3333, 0.6667, 0.0598], ["N", 0.3333, 0.1667, 0.0598], ["N", 0.5, 0.5, 0.0598], ["N", 0.6667, 0.8333, 0.0598], ["N", 0.5, 0.0, 0.0598], ["N", 0.6667, 0.3333, 0.0598], ["N", 0.8333, 0.6667, 0.0598], ["N", 0.8333, 0.1667, 0.0598], ["Ga", 0.0, 0.5, 0.0959], ["Ga", 0.1667, 0.8333, 0.0959], ["Ga", 0.0, 0.0, 0.0959], ["Ga", 0.1667, 0.3333, 0.0959], ["Ga", 0.3333, 0.6667, 0.0959], ["Ga", 0.3333, 0.1667, 0.0959], ["Ga", 0.5, 0.5, 0.0959], ["Ga", 0.6667, 0.8333, 0.0959], ["Ga", 0.5, 0.0, 0.0959], ["Ga", 0.6667, 0.3333, 0.0959], ["Ga", 0.8333, 0.6667, 0.0959], ["Ga", 0.8333, 0.1667, 0.0959], ["N", 0.1667, 0.6667, 0.1077], ["N", 0.3333, 1.0, 0.1077], ["N", 0.1667, 0.1667, 0.1077], ["N", 0.3333, 0.5, 0.1077], ["N", 0.5, 0.8333, 0.1077], ["N", 0.5, 0.3333, 0.1077], ["N", 0.6667, 0.6667, 0.1077], ["N", 0.8333, 1.0, 0.1077], ["N", 0.6667, 0.1667, 0.1077], ["N", 0.8333, 0.5, 0.1077], ["N", 0.0, 0.8333, 0.1077], ["N", 1.0, 0.3333, 0.1077], ["Ga", 0.1667, 0.6667, 0.1438], ["Ga", 0.3333, 1.0, 0.1438], ["Ga", 0.1667, 0.1667, 0.1438], ["Ga", 0.3333, 0.5, 0.1438], ["Ga", 0.5, 0.8333, 0.1438], ["Ga", 0.5, 0.3333, 0.1438], ["Ga", 0.6667, 0.6667, 0.1438], ["Ga", 0.8333, 1.0, 0.1438], ["Ga", 0.6667, 0.1667, 0.1438], ["Ga", 0.8333, 0.5, 0.1438], ["Ga", 0.0, 0.8333, 0.1438], ["Ga", 1.0, 0.3333, 0.1438], ["N", 0.0, 0.5, 0.1556], ["N", 0.1667, 0.8333, 0.1556], ["N", 0.0, 0.0, 0.1556], ["N", 0.1667, 0.3333, 0.1556], ["N", 0.3333, 0.6667, 0.1556], ["N", 0.3333, 0.1667, 0.1556], ["N", 0.5, 0.5, 0.1556], ["N", 0.6667, 0.8333, 0.1556], ["N", 0.5, 0.0, 0.1556], ["N", 0.6667, 0.3333, 0.1556], ["N", 0.8333, 0.6667, 0.1556], ["N", 0.8333, 0.1667, 0.1556], ["Ga", 0.0, 0.5, 0.1917], ["Ga", 0.1667, 0.8333, 0.1917], ["Ga", 0.0, 0.0, 0.1917], ["Ga", 0.1667, 0.3333, 0.1917], ["Ga", 0.3333, 0.6667, 0.1917], ["Ga", 0.3333, 0.1667, 0.1917], ["Ga", 0.5, 0.5, 0.1917], ["Ga", 0.6667, 0.8333, 0.1917], ["Ga", 0.5, 0.0, 0.1917], ["Ga", 0.6667, 0.3333, 0.1917], ["Ga", 0.8333, 0.6667, 0.1917], ["Ga", 0.8333, 0.1667, 0.1917], ["N", 0.1667, 0.6667, 0.2036], ["N", 0.3333, 1.0, 0.2036], ["N", 0.1667, 0.1667, 0.2036], ["N", 0.3333, 0.5, 0.2036], ["N", 0.5, 0.8333, 0.2036], ["N", 0.5, 0.3333, 0.2036], ["N", 0.6667, 0.6667, 0.2036], ["N", 0.8333, 1.0, 0.2036], ["N", 0.6667, 0.1667, 0.2036], ["N", 0.8333, 0.5, 0.2036], ["N", 0.0, 0.8333, 0.2036], ["N", 1.0, 0.3333, 0.2036], ["H", 0.3333, 1.0, 0.2224], ["H", 0.1667, 0.1667, 0.2224], ["H", 0.3333, 0.5, 0.2224], ["H", 0.5, 0.8333, 0.2224], ["H", 0.6667, 0.6667, 0.2224], ["H", 0.6667, 0.1667, 0.2224], ["H", 0.8333, 0.5, 0.2224], ["H", 0.0, 0.8333, 0.2224], ["H", 1.0, 0.3333, 0.2224], ["Ba", 0.9696, 0.3539, 0.9427], ["Ba", 0.1974, 0.3308, 0.6982], ["O", 0.0133, 0.8631, 0.8369], ["Ba", 0.0665, 0.3321, 0.8748], ["O", 0.73, 0.6878, 0.6079], ["Ba", 0.407, 0.8761, 0.7536], ["Ba", 0.7665, 0.7841, 0.8148], ["O", 0.9569, 0.9174, 0.7839], ["O", 0.6887, 0.588, 0.8505], ["O", 0.1297, 0.8316, 0.9038], ["O", 0.0765, 0.0978, 0.8786], ["La", 0.553, 0.6961, 0.6302], ["O", 0.3659, 0.1541, 0.5533], ["Ba", 0.793, 0.1481, 0.6376], ["Ba", 0.2877, 0.1427, 0.9012], ["O", 0.4134, 0.8991, 0.5482], ["Ba", 0.1485, 0.875, 0.7962], ["O", 0.9764, 0.2001, 0.6706], ["Ba", 0.9155, 0.5605, 0.8329], ["O", 0.0651, 0.5668, 0.5525], ["Ba", 0.9272, 0.8302, 0.8806], ["O", 0.9664, 0.7443, 0.663], ["O", 0.1628, 0.8063, 0.7523], ["Ba", 0.1311, 0.8298, 0.7033], ["O", 0.7898, 0.1327, 0.9638], ["Ba", 0.3362, 0.9294, 0.6344], ["O", 0.3937, 0.463, 0.6024], ["O", 0.5742, 0.3892, 0.9085], ["O", 0.1971, 0.5579, 0.6851], ["O", 0.0023, 0.9594, 0.7187], ["Ba", 0.0344, 0.0032, 0.6478], ["Ba", 0.8597, 0.7372, 0.7485], ["O", 0.421, 0.939, 0.7105], ["O", 0.1422, 0.5935, 0.85], ["O", 0.0121, 0.2595, 0.7344], ["O", 0.3053, 0.5212, 0.8962], ["O", 0.3393, 0.1178, 0.9644], ["O", 0.3824, 0.278, 0.8598], ["Ba", 0.6479, 0.2347, 0.8798], ["Ba", 0.8227, 0.9189, 0.5779], ["O", 0.1702, 0.3475, 0.9635], ["Ba", 0.1315, 0.1321, 0.7546], ["O", 0.6614, 0.3677, 0.6728], ["Ba", 0.2777, 0.7405, 0.8833], ["Ba", 0.7625, 0.6546, 0.9419], ["La", 0.1632, 0.1242, 0.8367], ["O", 0.3037, 0.1349, 0.8042], ["Ba", 0.6187, 0.5152, 0.5738], ["Ba", 0.482, 0.5341, 0.753], ["O", 0.6752, 0.8049, 0.9635], ["Ba", 0.2288, 0.5247, 0.8115], ["Ba", 0.9234, 0.4458, 0.6821], ["O", 0.539, 0.1346, 0.6106], ["Ba", 0.6826, 0.9667, 0.9269], ["O", 0.6622, 0.8866, 0.657], ["Ba", 0.3223, 0.6162, 0.5743], ["Ba", 0.1895, 0.464, 0.6393], ["Ba", 0.8628, 0.2283, 0.8035], ["Ba", 0.0645, 0.5205, 0.748], ["Ba", 0.5448, 0.3517, 0.8177], ["O", 0.1339, 0.9015, 0.6077], ["Ba", 0.9339, 0.6486, 0.622], ["O", 0.4782, 0.541, 0.6613], ["O", 0.5332, 0.6634, 0.5421], ["O", 0.6364, 0.7277, 0.7226], ["O", 0.8413, 0.701, 0.552], ["O", 0.3183, 0.703, 0.9648], ["O", 0.1774, 0.3594, 0.554], ["O", 0.6718, 0.7267, 0.9058], ["Ba", 0.492, 0.3284, 0.639], ["O", 0.8189, 0.4029, 0.9743], ["O", 0.0733, 0.2685, 0.8268], ["Ba", 0.2084, 0.2022, 0.5848], ["O", 0.6614, 0.5793, 0.7886], ["O", 0.6924, 0.3402, 0.5539], ["O", 0.2964, 0.12, 0.6615], ["O", 0.7641, 0.1062, 0.5539], ["Ba", 0.3889, 0.5458, 0.9419], ["Ba", 0.5813, 0.2546, 0.9452], ["O", 0.3236, 0.6292, 0.7677], ["O", 0.96, 0.4268, 0.6231], ["La", 0.527, 0.5203, 0.8812], ["O", 0.9621, 0.1228, 0.607], ["O", 0.9985, 0.4752, 0.7953], ["O", 0.3525, 0.7154, 0.6184], ["O", 0.9111, 0.5855, 0.7174], ["O", 0.5505, 0.4768, 0.966], ["O", 0.996, 0.7254, 0.9754], ["Ba", 0.4613, 0.1888, 0.7011], ["O", 0.3591, 0.2995, 0.7296], ["Ba", 0.2531, 0.8735, 0.9438], ["Ba", 0.4615, 0.746, 0.6909], ["Ba", 0.9403, 0.3365, 0.5779], ["O", 0.037, 0.0103, 0.5525], ["La", 0.547, 0.1162, 0.5702], ["Ba", 0.1227, 0.837, 0.5649], ["Ba", 0.7261, 0.6226, 0.6865], ["Ba", 0.8356, 0.0326, 0.7076], ["O", 0.736, 0.2917, 0.8344], ["O", 0.8426, 0.2421, 0.904], ["O", 0.4784, 0.0296, 0.9144]]}, "definitions": "The barrier for holes is the channel's valence edge less the insulator's, and that for electrons is the insulator's conduction edge less the channel's. By our own rule, the glass's valence edge passes over one filled level for every 20 anions, which in oxides usually puts it 0.2 to 0.7 eV under the highest, and with nitrogen can put it further. Its conduction edge passes over up to as many empty levels that are spread over fewer than ten atoms.", "run_times": ["r²SCAN and HSE06 on the channel's crystal (4 atoms): 11 s on 16 vCPUs (Intel Xeon).", "melt, quench and vibrations of the glass with PET-MAD, 6 runs (88 atoms): 1,085 to 1,331 s each on 4 vCPUs (AMD EPYC).", "r²SCAN relaxation of the glass in the DFT code, 6 runs (88 atoms): 281 to 1,366 s each on 16 vCPUs (AMD EPYC, Intel Xeon).", "levels of the glass in the DFT code, once with HSE06 and twice with dielectric-dependent PBE0, 6 runs (88 atoms): 276 to 841 s each on 16 vCPUs (AMD EPYC, Intel Xeon).", "melt and quench of the insulator on the channel with PET-MAD, 10 runs (269 atoms): 839 to 2,371 s each on 16 vCPUs (AMD EPYC).", "r²SCAN relaxation of the stack in the DFT code, 10 runs (359 atoms): 612 to 1,349 s each on 16 vCPUs (AMD EPYC, Intel Xeon)."]}